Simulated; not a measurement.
{"formula": "ZrNbCo", "space_group": "Imma", "property": "magnetic ground state among collinear orders", "method": {"name": "r²SCAN", "program": "dft", "known_error": "On metals of V to Ni other than oxides and halides in our tests, it told rightly whether a magnet has a net moment or is an antiferromagnet in 82 of 96, made strong magnets' net moments 14% too large on average, and gave moments to 13 of 22 that have no magnetic order. Its competing phases and elements may have used any of our builds. Put on one zero, their energies agreed within 0.13 meV per atom in nine of ten, but about one magnetic run in fifty ended in another state."}, "notes": ["The moments are spins alone, and a site's is that within a sphere whose radius is about 0.4 of its atom's shortest bond.", "r²SCAN puts the magnetic metals Cr, Fe and Co too low in energy beside many of their compounds, so one that has been made can seem unstable, most of all where that element is among its competing phases.", "Plain r²SCAN's moments in the antiferromagnetic metals that we tested were about right where the measured ones are large, but 1 to 2 μB too high where those are about 2 μB or less. Plain r²SCAN also gives moments, small or large, to many metals that have no magnetic order."], "caution": "Some of these results are doubtful; see the notes after them.", "values": {"magnetic_order": "antiferromagnetic", "kind_of_order_is_decided_in_this_method": true, "net_moment_μB_per_formula_unit": 0.0, "site_moments_μB": {"Zr": [0.06, -0.06, 0.0], "Nb": [0.03, -0.03, 0.0], "Co": [1.05, -1.05]}, "list_of_orders": [{"order": "the ground state's order (spins opposed in half of the Co–Co pairs at 2.70 Å, half at 4.41 Å and half at 5.40 Å)", "energy_meV_per_magnetic_atom": -22}, {"order": "spins opposed in all of the Co–Co pairs at 2.70 Å, all at 4.41 Å and none at 5.40 Å", "energy_meV_per_magnetic_atom": -13.0}, {"order": "spins opposed in all of the Co–Co pairs at 2.70 Å, none at 4.41 Å and none at 5.40 Å", "energy_meV_per_magnetic_atom": -9.9}, {"order": "spins opposed in half of the Co–Co pairs at 2.70 Å, half at 4.41 Å and all at 5.40 Å", "energy_meV_per_magnetic_atom": -7.1}, {"order": "parallel spins (0.7 μB on Co)", "energy_meV_per_magnetic_atom": 0}]}, "structure": {"cell": {"a": 5.391, "b": 5.385, "c": 7.032}, "sites": [["Zr", "4e", 0, 0.25, 0.614], ["Nb", "4a", 0, 0, 0], ["Co", "4c", 0.25, 0.25, 0.25]], "relaxed_in": "r²SCAN", "starting_structure": "a calculated one from the Alexandria database"}, "ground_state": {"method": "r²SCAN", "program": "dft", "energy_above_hull_meV_per_atom": 134}, "notes_on_the_results": {"notes": ["By their coarse meshes of k-points, the list's energies can be several meV off.", "Another structure of this formula, one from Alexandria in space group Fmmm, lies 28 meV per atom below the crystal.", "Spins are opposed in half of the Co–Co pairs at 2.70 Å.", "This is the lowest state found from ten collinear starts. The list's distances and energies, per Co, are from rougher runs with fewer k-points, on the structure relaxed from parallel spins. With the two compared states relaxed and with the full k-points, this state lies 23 meV per Co below parallel spins. The list leaves out further states, from −3.9 up."]}}